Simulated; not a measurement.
{"formula": "BaEuAu2As2", "space_group": "P-3m1", "property": "magnetic ground state among collinear orders", "method": {"name": "r²SCAN+rVV10", "program": "dft", "known_error": "On compounds whose moments are Eu's in our tests, it told rightly whether a magnet has a net moment or is an antiferromagnet in 40 of 65, gave a net moment to 25 of the 51 antiferromagnets, and gave moments to all 6 that have no magnetic order. Its competing phases and elements may have used any of our builds. Put on one zero, their energies agreed within 0.13 meV per atom in nine of ten, but about one magnetic run in fifty ended in another state."}, "notes": ["The moments are spins alone, and a site's is that within a sphere whose radius is about 0.4 of its atom's shortest bond.", "The values with spin–orbit coupling rest on a further run, with no atom moved and the spins started along c. All the others leave it out.", "The polarisation is averaged over about 0.1 eV.", "r²SCAN can make the volume of a compound of divalent Eu 5% too small."], "caution": "Some of these results are doubtful; see the notes after them.", "structure": {"cell": {"a": 4.5, "c": 8.555}, "sites": [["Ba", "1a", 0, 0, 0], ["Eu", "1b", 0, 0, 0.5], ["Au", "2d", "1/3", "2/3", 0.2741], ["As", "2d", "1/3", "2/3", 0.7355]], "relaxed_in": "r²SCAN+rVV10", "starting_structure": "a calculated one from the Open Quantum Materials Database"}, "values": {"magnetic_order": "ferromagnetic", "kind_of_order_is_decided_in_this_method": false, "net_moment_μB_per_formula_unit": 6.97, "magnetisation_T": 0.54, "site_moments_μB": {"Eu": 6.84}, "spin_polarisation_at_fermi_level_percent": 71, "with_spin_orbit": {"sizes_of_spin_moments_μB": {"Eu": 6.79}, "net_spin_moment_μB_per_formula_unit": 6.91}, "without_it_on_the_same_k_points": {"sizes_of_spin_moments_μB": {"Eu": 6.83}, "net_spin_moment_μB_per_formula_unit": 6.95}, "list_of_orders": [{"order": "parallel spins", "energy_meV_per_magnetic_atom": 0}, {"order": "spins opposed in none of the Eu–Eu pairs at 4.50 Å and all at 8.55 Å", "energy_meV_per_magnetic_atom": 1.2}, {"order": "spins opposed in 2/3 of the Eu–Eu pairs at 4.50 Å and all at 8.55 Å", "energy_meV_per_magnetic_atom": 5.8}, {"order": "spins opposed in 2/3 of the Eu–Eu pairs at 4.50 Å and none at 8.55 Å", "energy_meV_per_magnetic_atom": 6.0}]}, "ground_state": {"method": "r²SCAN+rVV10", "program": "dft", "energy_above_hull_meV_per_atom": 0}, "notes_on_the_results": {"notes": ["By their coarse meshes of k-points, the list's energies can be several meV off.", "The magnetic order is undecided, since the lowest states are too close to rank with confidence. One of them has opposed spins and no net moment, and the values are for another.", "This is the lowest state found from four collinear starts. The list's distances and energies, per Eu, are from rougher runs with fewer k-points, on the structure relaxed from parallel spins. With the full k-points, and relaxed only where that promised a gain, the best other state lies 1.0 meV per Eu higher.", "r²SCAN puts europium's filled 4f states too high, which often closes a gap, and then makes its magnetic order and spin polarisation unreliable. In that functional the crystal's electrons nearly fill whole bands, so the real one may well be a semiconductor.", "Spin–orbit coupling takes the ground state's density of states at the Fermi level from 0.09 to 0.14 per eV per atom.", "r²SCAN+rVV10 can choose the wrong magnetic order in a metal."]}}